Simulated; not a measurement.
{"formula": "CdIn2Te3Se", "space_group": "P1", "property": "Bader charges", "method": {"name": "r²SCAN+rVV10, with Bader's analysis of the density", "program": "our DFT code", "known_error": "In our tests on over 100 crystals, our DFT code's and VASP's mean charges of an element differed by 0.01 e in the median, and by about 0.3 e at most, in perchlorates, where our DFT code's match a calculation with all the electrons."}, "notes": ["A Bader charge is not an oxidation state: in a salt it's usually smaller, and in an alloy it also counts how the atoms share the space.", "Our own script averages the atoms' charges, and gives any maximum of the density on a bond between two like atoms of a non-metal or metalloid to those atoms.", "The values leave out spin–orbit coupling.", "The remaining notes are on the crystal's structure and ground state.", "The gap in r²SCAN+rVV10 is typically 20 to 30% too narrow, by our tests.", "With spin–orbit coupling a gap in r²SCAN+rVV10 is usually too narrow, so it needn't be nearer the real one than the gap without."], "structure": {"cell": {"a": 6.197, "b": 6.219, "c": 7.49, "alpha": 114.33, "beta": 113.67, "gamma": 90.67}, "sites": [["Cd", "1a", 0, 0, 0], ["In", "1a", 0.5182, 0.5195, 1.0016], ["In", "1a", 0.7549, 0.2777, 0.5141], ["Te", "1a", 0.1463, 0.1066, 0.727], ["Te", "1a", 0.3756, 0.8733, 0.2839], ["Te", "1a", 0.9256, 0.4303, 0.2824], ["Se", "1a", 0.6097, 0.6412, 0.7395]], "relaxed_in": "r²SCAN+rVV10", "starting_structure": "a calculated one from the Open Quantum Materials Database"}, "values": {"mean_charges_e": {"Cd": 0.62, "In": 0.89, "Te": -0.54, "Se": -0.77}, "mean_basin_volumes_Å3": {"Cd": 23.8, "In": 23.7, "Te": 42.8, "Se": 35.9}}, "ground_state": {"method": "r²SCAN+rVV10", "program": "our DFT code", "energy_above_hull_meV_per_atom": 7, "magnetic_order": "none"}, "run_times": {"this_property": ["Our DFT code, r²SCAN+rVV10 single point with Bader charges (7 atoms, 180 k-points): 12 s on 16 vCPUs (AMD EPYC)."]}}